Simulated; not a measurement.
{"formula": "La2Si3O9", "space_group": "C2/m", "property": "Bader charges", "method": {"name": "r²SCAN, with Bader's analysis of the density", "program": "our DFT code", "known_error": "In our tests on over 100 crystals, our DFT code's and VASP's mean charges of an element differed by 0.01 e in the median, and by about 0.3 e at most, in perchlorates, where our DFT code's match a calculation with all the electrons."}, "notes": ["Sites are numbered by element in the order of the structure's list, and are given only where an element's atoms differ by 0.05 e or more.", "A Bader charge is not an oxidation state: in a salt it's usually smaller, and in an alloy it also counts how the atoms share the space.", "Our own script averages the atoms' charges, and gives any maximum of the density on a bond between two like atoms of a non-metal or metalloid to those atoms.", "The remaining notes are on the crystal's structure and ground state.", "The gap in r²SCAN is typically 20 to 30% too narrow, by our tests."], "caution": "The crystal's structure or ground state is in some doubt; see the notes after the results.", "values": {"mean_charges_e": {"La": 2.24, "Si": 3.31, "O": -1.6}, "charges_of_unlike_sites_e": {"O1": -1.6, "O2": -1.62, "O3": -1.58, "O4": -1.6, "O5": -1.68, "O6": -1.66, "O7": -1.52}, "mean_basin_volumes_Å3": {"La": 17.4, "Si": 2.7, "O": 12.7}}, "structure": {"cell": {"a": 16.622, "b": 5.489, "c": 7.393, "beta": 111.34}, "sites": [["La", "4i", 0.1135, 0, 0.7141], ["La", "4i", 0.2102, 0, 0.3297], ["Si", "4g", 0, 0.2367, 0], ["Si", "4i", 0.3314, 0, 0.9566], ["Si", "4i", 0.4316, 0, 0.5732], ["O", "4h", 0, 0.2976, 0.5], ["O", "4i", 0.0222, 0, 0.1703], ["O", "4i", 0.2635, 0, 0.7374], ["O", "4i", 0.2877, 0, 0.1154], ["O", "4i", 0.4762, 0, 0.8238], ["O", "8j", 0.1083, 0.254, 0.0135], ["O", "8j", 0.1436, 0.2792, 0.4876]], "relaxed_in": "r²SCAN", "starting_structure": "a calculated one from the Alexandria database"}, "ground_state": {"method": "r²SCAN", "program": "our DFT code", "energy_above_hull_meV_per_atom": 72, "magnetic_order": "none"}, "notes_on_the_results": {"notes": ["The remaining notes are on the crystal's structure and ground state.", "Another structure of this formula, one from the Materials Project in space group P6_3/m, lies 29 meV per atom below the crystal."]}, "run_times": {"this_property": ["Our DFT code, r²SCAN single point with Bader charges (28 atoms, 135 k-points): 21 s on 16 vCPUs (AMD EPYC)."]}}